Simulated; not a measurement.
{"formula": "La8Co3Ni2", "space_group": "C2/m", "property": "magnetic ground state among collinear orders", "method": {"name": "r²SCAN", "program": "dft", "known_error": "On metals of V to Ni other than oxides and halides in our tests, it told rightly whether a magnet has a net moment or is an antiferromagnet in 82 of 96, made strong magnets' net moments 14% too large on average, and gave moments to 13 of 22 that have no magnetic order. Its competing phases and elements may have used any of our builds. Put on one zero, their energies agreed within 0.13 meV per atom in nine of ten, but about one magnetic run in fifty ended in another state."}, "notes": ["r²SCAN puts the magnetic metals Cr, Fe and Co too low in energy beside many of their compounds, so one that has been made can seem unstable, most of all where that element is among its competing phases."], "values": {"magnetic_order": "none", "kind_of_order_is_decided_in_this_method": true, "net_moment_μB_per_formula_unit": 0.0}, "structure": {"cell": {"a": 12.924, "b": 8.184, "c": 7.022, "beta": 89.64}, "sites": [["La", "4i", 0.1044, 0, 0.3315], ["La", "4i", 0.3919, 0, 0.663], ["La", "8j", 0.1283, 0.2512, 0.8415], ["Co", "2a", 0, 0, 0], ["Co", "4h", 0, 0.2644, 0.5], ["Ni", "4i", 0.2388, 0, 0.9955]], "relaxed_in": "r²SCAN", "starting_structure": "a calculated one from the Alexandria database"}, "ground_state": {"method": "r²SCAN", "program": "dft", "energy_above_hull_meV_per_atom": 121}, "notes_on_the_results": {"notes": ["No lower state came from starting with parallel or opposed spins."]}}